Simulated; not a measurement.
{"formula": "Y2Mo3O12", "space_group": "Pba2", "property": "point defect", "of": {"defect": "interstitial Y"}, "method": {"name": "HSE06 supercell at one k-point, with the atoms held where r²SCAN left them after a search in PBEsol, and corrected for its size", "program": "VASP 6.6.1, with our DFT code for the band gap and the permittivities, and pydefect 0.10.1 for the correction"}, "notes": ["Charges from +3 to +1 were calculated, in a supercell of 68 atoms whose images lie 10.3 Å apart. There, at one mean-value k-point, away from Γ, VASP relaxed six defect structures with PBEsol, and then, with r²SCAN, the best at each charge that the defect held. A relaxation stops, often at its first step in the second functional, once it is predicted to gain under 4 meV more in the first or 8 meV in the second, and that gain is counted. One that runs out of steps may have up to 50 meV left. The size correction (after Kumagai and Oba) uses a static permittivity of 8.2 to 8.4 by axis.", "Each charge's spin was chosen at a k-point that splits degenerate levels, and in PBEsol unless another came close there, so a higher one may be the true one. Only its likeliest places were calculated, so a lower one may have been missed. Only the nearest neighbours are listed, so longer bonds may be left out.", "In such a compound of Mo, HSE06's gap may be too wide as well as too narrow, and the levels' depths err with it.", "The remaining notes are on the crystal's structure and ground state.", "A real form can lie above another if it is made at high pressure or temperature. DFT can also misrank two forms, as r²SCAN puts rutile above anatase, and hcp Co above bcc.", "In a wide-gap oxide of Ti, V, Nb, Ta, Mo or W, the gap in r²SCAN is typically 0 to 15% below the measured edge of absorption, by our tests."], "caution": "Some of these results are doubtful; see the notes after them.", "structure": {"cell": {"a": 10.319, "b": 10.353, "c": 10.601}, "sites": [["Y", "4c", 0.0067, 0.1876, 0], ["Y", "4c", 0.1878, 0.5038, 0.4744], ["Mo", "4c", 0.0026, 0.7937, 0.38], ["Mo", "4c", 0.205, 0.5119, 0.0936], ["Mo", "4c", 0.2422, 0.7563, 0.7368], ["O", "4c", 0.0065, 0.3726, 0.4284], ["O", "4c", 0.0224, 0.1951, 0.2166], ["O", "4c", 0.1188, 0.1168, 0.4566], ["O", "4c", 0.1141, 0.3854, 0.0278], ["O", "4c", 0.122, 0.8291, 0.8306], ["O", "4c", 0.1279, 0.9945, 0.0476], ["O", "4c", 0.1446, 0.1807, 0.837], ["O", "4c", 0.1546, 0.665, 0.0419], ["O", "4c", 0.1589, 0.8475, 0.4185], ["O", "4c", 0.1695, 0.6421, 0.6363], ["O", "4c", 0.1823, 0.3746, 0.6427], ["O", "4c", 0.1921, 0.5105, 0.2583]], "relaxed_in": "r²SCAN", "starting_structure": "a measured one from the Crystallography Open Database"}, "values": {"host_band_gap_eV": 5.03, "stable_charges": null, "transition_levels": [{"charges": "+3/+2", "above_valence_band_eV": 3.0, "below_conduction_band_eV": 2.03}, {"charges": "+2/+1", "above_valence_band_eV": null, "below_conduction_band_eV": null}, {"charges": "+1/0", "above_valence_band_eV": null, "below_conduction_band_eV": null}]}, "ground_state": {"method": "r²SCAN", "program": "our DFT code", "energy_above_hull_meV_per_atom": 7, "magnetic_order": "none"}, "notes_on_the_results": {"notes": ["VASP then ran HSE06 on two of the defect's structures and on the perfect cell, with the atoms held. Those are the states that were stable in r²SCAN or might become so, and the hybrid hasn't tested any other charge. The valence-band top is the perfect cell's highest level, moved by r²SCAN's step from its k-point to the true top, and the gap of 5.0 eV is HSE06's by our DFT code.", "As the Fermi level rises through the gap, the defect's charge seems to go from +3 to +2, then +1, then 0. (+3/+2) lies 3.00 eV above the valence-band top and 2.03 eV below the conduction-band bottom. (+2/+1) isn't settled: at a charge of +1, a further electron may well be held like the one before it, but this method can't show by how much. (+1/0) isn't settled: at a charge of +1, a further electron may well be held like the one before it, but this method can't show by how much. It isn't known whether the defect can turn negative.", "Counting from the valence-band top, the study from r²SCAN's energies, in the same gap, has (+3/+2) at 2.34 eV; (+2/+1) not settled; (+1/0) not settled. That study's energy at a charge of +2 isn't plain r²SCAN's, whose self-interaction tends to spread a carrier. The trapped electron's energy is taken from its orbital, as calculated in the same structure without that carrier. Not all of that study's levels are settled.", "At a charge of +3, it has 6 O at 2.29 to 2.49 Å. At a charge of +2, with one unpaired electron and 84% of the atoms' spin on one Mo, it has 7 O at 2.24 to 2.69 Å, and one O atom has moved 1.2 Å towards it.", "With self-interaction taken out, the study in r²SCAN traps an electron 2.69 eV from the conduction-band bottom, at a charge of +2. Methods can differ by half an eV or more on such a carrier, even on one structure.", "The remaining notes are on the crystal's structure and ground state.", "The crystal lies 7 meV per atom above another structure of this formula, one built by analogy with a form of Sm₂Mo₃O₁₂, in space group C2/c."], "on_the_method": {"known_error": "This sort of defect wasn't checked systematically, but donors' levels deeper than 0.1 eV were 0.3 eV from measured ones on average, and anion vacancies' 0.5 eV."}}, "run_times": {"this_property": ["Our DFT code, r²SCAN single point (68 atoms, 3×3×3 k-mesh): 26 s on 16 vCPUs (AMD EPYC).", "Our DFT code, HSE06 single point with band energies (68 atoms, 4 k-points, bands at 2 k-points): 5.6 min on 32 vCPUs (AMD EPYC).", "Our DFT code, r²SCAN single point with band energies (68 atoms, 3×3×3 k-mesh, bands at 4 k-points): 28 s on 16 vCPUs (AMD EPYC).", "Our DFT code, r²SCAN DFPT Γ-point phonons, permittivity and Born charges with their ground state (68 atoms, 3×3×3 k-mesh, further k-points of its own for the field's response): 20 min on 16 vCPUs (AMD EPYC).", "pydefect, finite-size charge corrections, 15 runs: 2 to 5 s each on 4 vCPUs, summing to 39 s.", "Its runs, timed or not, include those on the perfect crystal, and the semilocal search for the defect's structures."]}}